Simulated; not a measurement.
{"formula": "NaTaO3", "space_group": "Cmcm", "property": "band gap under pressure", "method": {"name": "r²SCAN, from cells of slightly less and more volume with the shape and atoms relaxed, at 0 K", "program": "dft", "known_error": "In our tests of r²SCAN on nine mostly stiff crystals without moments, the gap's dE/d ln V was on average 1.0 eV from the measured one and its dE/dP 7 meV per GPa, though a soft crystal's error per GPa can be many times that."}, "notes": ["The slopes leave out spin–orbit coupling, which can change them.", "The remaining notes are on the crystal's structure and ground state.", "The gap in r²SCAN is typically 20 to 30% too narrow, by our tests.", "With spin–orbit coupling a gap in r²SCAN is usually too narrow, so it needn't be nearer the real one than the gap without."], "caution": "Some of these results are doubtful; see the notes after them.", "structure": {"cell": {"a": 7.722, "b": 7.804, "c": 7.815}, "sites": [["Na", "4c", 0, 0.0034, 0.25], ["Na", "4c", 0, 0.5114, 0.25], ["Ta", "8d", 0.25, 0.25, 0], ["O", "8e", 0.2067, 0, 0], ["O", "8f", 0, 0.2915, 0.0392], ["O", "8g", 0.2097, 0.7436, 0.25]], "relaxed_in": "r²SCAN", "starting_structure": "a calculated one from the Materials Project"}, "values": {"gap_slope_with_pressure_meV_per_GPa": 18.9, "gap_slope_with_log_volume_eV": -2.72, "least_direct_gap_slope_with_log_volume_eV": -2.77, "hydrostatic_bulk_modulus_GPa": 144}, "ground_state": {"method": "r²SCAN", "program": "dft", "energy_above_hull_meV_per_atom": 0, "band_gap_eV": 2.95, "band_gap_with_spin_orbit_eV": 2.84, "magnetic_order": "none"}, "notes_on_the_results": {"notes": ["With 2% less and more volume (steps of 0.02 in ln V), and the shape and atoms relaxed, the pressure changes by +3.02 and −2.72 GPa, which is a bulk modulus of 144 GPa. Each 1% of volume changes a by 0.40%, b by 0.33% and c by 0.28%.", "The r²SCAN gap changes by +53 meV when squeezed and by −56 meV when stretched, so dE/d ln V is −2.72 eV and dE/dP is 18.9 meV per GPa.", "The least direct gap changes by +54 meV when squeezed and by −57 meV when stretched, so its dE/d ln V is −2.77 eV and its dE/dP is 19.3 meV per GPa.", "Its elastic constants didn't settle whether the structure is mechanically stable, and these results are for it with its symmetry kept."]}, "run_times": {"this_property": ["r²SCAN relaxation in a fixed cell, 6 runs (20 atoms, 150 k-points): from 8 s (1 step) to 22 s (4 steps) on 16 vCPUs (AMD EPYC), summing to 89 s.", "r²SCAN single point with band energies (20 atoms, 36 k-points, bands at 43 k-points): 16 s on 4 vCPUs (AMD EPYC).", "r²SCAN single point with band energies, 2 runs (20 atoms, bands at 43 k-points): 7 s (36 k-points) and 8 s (32 k-points) on 16 vCPUs (AMD EPYC).", "Together these used 29 vCPU-minutes."]}}